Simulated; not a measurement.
{"formula": "NiAu2Te2", "space_group": "Ibam", "property": "electric field gradients and quadrupole couplings", "method": {"name": "r²SCAN", "program": "our DFT code", "known_error": "These runs use our DFT code's usual PAW data, as the ground state did."}, "notes": ["The gradients are for atoms at rest. Vzz is the tensor's principal value of largest size. A coupling is the size of eQVzz/h, for the isotope's tabulated quadrupole moment Q (Stone, IAEA, INDC(NDS)-0833, 2021).", "Spin–orbit coupling is left out, which can move the gradients at and beside Au and Te. In our tests it moved some heavy elements' by next to nothing, and Bi's in Bi₂Se₃ by over half."], "caution": "Some of these results are doubtful; see the notes after them.", "values": {"sites": {"Ni": {"Vzz_1e21_V_per_m2": -2.69, "asymmetry": 0.07, "isotope": "61Ni", "quadrupole_coupling_size_MHz": 10.5, "highest_NQR_line_MHz": 5.27}, "Au": {"Vzz_1e21_V_per_m2": -9.21, "asymmetry": 0.36, "isotope": "197Au", "quadrupole_coupling_size_MHz": 122, "highest_NQR_line_MHz": 62.2}, "Te": {"Vzz_1e21_V_per_m2": -6.3, "asymmetry": 0.14}}}, "structure": {"cell": {"a": 6.096, "b": 11.606, "c": 5.932}, "sites": [["Ni", "4a", 0, 0, 0.25], ["Au", "8j", 0.212, 0.3789, 0], ["Te", "8j", 0.2509, 0.1325, 0]], "relaxed_in": "r²SCAN", "starting_structure": "a calculated one from the Alexandria database"}, "ground_state": {"method": "r²SCAN", "program": "our DFT code", "energy_above_hull_meV_per_atom": 126, "magnetic_order": "antiferromagnetic", "kind_of_order_is_decided_in_this_method": false}, "notes_on_the_results": {"notes": ["By Löwdin's projections in our DFT code, Au's d orbitals hold 9.72 electrons, and dxy + dx²−y² − (dxz + dyz)/2 − dz² is +0.03, with z along the axis of Vzz. These counts move charge from anions to cations, so they compare only between sites with like neighbours, and to about 0.03 electron. A positive imbalance makes Vzz more positive, but uneven p orbitals, which aren't counted, often outweigh it.", "The gradient at Au is less sure than the known error says. Those of linear gold(I) were 11 to 38% too small, and those of square-planar gold(III) up to 1.9 mm/s off, most of all where the measured one is near zero.", "The gradient at Ni is less sure than the known error says. In our repeats of gradients over 0.3 × 10²¹ V/m² that passed our other checks, our DFT code's and VASP's sizes differed by over a quarter at 17 of 48 sites of Ni, against 4% of the sites of most other elements.", "At Ni and Te, a coarser mesh of k-points may change the gradient by up to a quarter, or by 0.04 × 10²¹ V/m² where it is small.", "The gradients are those of the magnetic state, whose order, uneven filling of the orbitals or slight distortion can give a site a gradient or an asymmetry that the structure's symmetry forbids. Where it makes a site's atoms differ, the largest is given. Vzz runs from −9.21 to −8.92 at Au and from −6.30 to −6.04 at Te. An NQR line leaves out the hyperfine field of that order, which would split it.", "The remaining notes are on the crystal's structure and ground state.", "The magnetic order is undecided, since the lowest states are too close to rank with confidence. Only some starts reach its moments, and DFT often gives such a metal moments that the real one lacks, so this one's may not be real."]}, "run_times": {"this_property": ["Our DFT code, r²SCAN single point with electric field gradients (20 atoms, 480 k-points, spin-polarised): 8.7 min on 16 vCPUs (Intel Xeon).", "Our DFT code, r²SCAN single point with electric field gradients on a coarser k-mesh as a check (20 atoms, 240 k-points, spin-polarised): 78 s on 16 vCPUs (Intel Xeon).", "Our DFT code, r²SCAN single point (20 atoms, 288 k-points, spin-polarised): 4.6 min on 16 vCPUs (Intel Xeon).", "Together these used 3.9 vCPU-hours."]}}